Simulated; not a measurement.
{"formula": "Sr2Ag2TeSeF2", "space_group": "P4mm", "property": "piezoelectric response", "method": {"name": "r²SCAN, from the Berry phases and stresses of strained cells, the Born charges and the vibrations at Γ, at 0 K", "program": "dft", "known_error": "In our tests of r²SCAN on three crystals like wurtzite, d₃₃ was 2 to 20% from the measured one, and a soft crystal's coefficients, or those whose electrons' and atoms' parts largely cancel, can be much further off."}, "notes": ["The coefficients are the independent ones of one domain, in Voigt's notation, with x along a and y in the plane of a and b. e is for a held strain, and d for a free crystal. Both change sign in the inverted crystal.", "The values leave out spin–orbit coupling.", "The remaining notes are on the crystal's structure and ground state.", "r²SCAN puts Cu's and Ag's filled d levels too high, so such a compound's gap is typically 0.6 to 1.1 eV too narrow, and can close.", "With spin–orbit coupling a gap in r²SCAN is usually too narrow, so it needn't be nearer the real one than the gap without."], "caution": "Some of these results are doubtful; see the notes after them.", "values": {"largest_longitudinal_e_C_per_m2": 0.03, "largest_longitudinal_d_pC_per_N": 1.3, "largest_shear_d_pC_per_N": 1.6, "size_of_hydrostatic_d_pC_per_N": 0.0, "largest_longitudinal_g_mV_m_per_N": 11.1, "largest_thickness_coupling_k2_percent": 0.0, "largest_shear_thickness_coupling_k2_percent": 0.0, "largest_clamped_film_e31f_C_per_m2": 0.05, "largest_harvesting_figure_GPa": 0.02, "e_C_per_m2": {"e15": -0.02, "e31": -0.03, "e33": 0.03}, "d_pC_per_N": {"d15": -0.8, "d31": -0.6, "d33": 1.3}, "elastic_constants_GPa": {"C11": 103, "C12": 30.6, "C13": 42.2, "C33": 67.1, "C44": 29.9, "C66": 22.7}}, "structure": {"cell": {"a": 4.245, "c": 9.521}, "sites": [["Ag", "2c", 0.5, 0, 0], ["Sr", "1a", 0, 0, 0.3356], ["Sr", "1b", 0.5, 0.5, 0.6172], ["Te", "1a", 0, 0, 0.794], ["Se", "1b", 0.5, 0.5, 0.1902], ["F", "2c", 0.5, 0, 0.4791]], "relaxed_in": "r²SCAN", "starting_structure": "a calculated one from the Open Quantum Materials Database"}, "ground_state": {"method": "r²SCAN", "program": "dft", "energy_above_hull_meV_per_atom": 17, "magnetic_order": "none"}, "notes_on_the_results": {"notes": ["The longitudinal e is largest in size along c, at +0.03 C/m². Of that, +0.02 comes from the electrons with the atoms held, and +0.01 from the atoms' shifts.", "A plate's most nearly longitudinal thickness vibration has a coupling k² of under 0.1%, however the plate is cut. A shear thickness vibration's k² is under 0.1% in any cut.", "In a film that its substrate holds in the plane, the transverse coefficient e₃₁,f, which is the charge on its faces for a stretch in the plane, is up to 0.05 C/m² in size, with the film's normal along c. The harvesting figure e₃₁,f²/ε is under 0.1 GPa.", "In size, the largest longitudinal d is 1.3 pC/N, along c. The largest voltage coefficient g of a plate with electrodes on its faces, which is d over the free crystal's permittivity, both along its normal, is 11.1 mV m/N, along c. The largest shear coefficient of any cut is 1.6 pC/N in size, with the field along any direction 32° from c, and the shear in a plane that contains the field. The hydrostatic coefficient, which is the polarisation that an equal pressure on all sides gives, is 0.0 pC/N in size. For a field along the polar axis, in whichever sense gives the larger result, the least of the three principal strain coefficients is −0.6 pC/N. That is no further from zero than its error of 0.8 pC/N, so its sign isn't settled.", "No total e here reaches 0.1 C/m², and two programs' values can differ by 0.02 C/m², so e and the figures that follow from it are rough."]}, "run_times": {"this_property": ["r²SCAN DFPT Γ-point phonons, permittivity and Born charges with their ground state (8 atoms, 100 k-points, further k-points of its own for the field's response): 48 s on 16 vCPUs (Intel Xeon).", "r²SCAN single point with Berry-phase polarisation, 5 runs (8 atoms, 256 k-points): 27 to 45 s each on 4 vCPUs (Intel Xeon), summing to 3.1 min.", "Together these used 25 vCPU-minutes."]}}